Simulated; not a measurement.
{"formula": "Bi2Te3", "space_group": "R-3m", "property": "the band gap in LAK, TASK, mTASK or HLE17, semilocal stand-ins for a hybrid", "method": {"name": "a meta-GGA made for gaps, starting from the crystal as relaxed in r²SCAN+rVV10", "program": "VASP 6.6.1", "settings": {"functional": "HLE17"}, "run_in": "HLE17", "in_general": "Each meta-GGA is self-consistent on the ground state's structure and magnetic order, without spin–orbit coupling. In our tests against measured gaps, mean errors for s–p semiconductors and wide-gap insulators were: TASK +0.1 and −0.5 eV, mTASK +0.4 and +0.5, LAK −0.2 and −2.4, HLE17 −0.3 and −1.7, and r²SCAN −0.6 and −2.5. All were low for oxides with empty d shells, and TASK averaged −0.7 in oxides and fluorides. VASP gives the levels, and our own scripts find the band edges. Any check in GPAW calls Libxc through a wrapper of our own for LAK and HLE17, and makes some of its PAW files afresh.", "caveats": ["HLE17's authors scaled its exchange and correlation empirically, partly to match semiconductors' measured band gaps, and this crystal may have been among those used."]}, "structure": {"cell": {"a": 4.393, "c": 31.47}, "sites": [["Bi", "6c", 0, 0, 0.3982], ["Te", "3a", 0, 0, 0], ["Te", "6c", 0, 0, 0.2141]], "relaxed_in": "r²SCAN+rVV10", "starting_structure": "a measured one from the Crystallography Open Database"}, "values": {"band_gap_in_HLE17_in_eV": 0.82, "excess_of_the_least_direct_gap_over_the_band_gap_in_HLE17_in_eV": 0}, "notes_on_the_results": {"notes": ["Band gap in HLE17, by VASP, on the structure that r²SCAN+rVV10 gave: 0.82 eV, direct, at Γ.", "Band gap in r²SCAN+rVV10 itself, by our DFT code in the ground state: 0.70 eV, direct, at Γ."]}, "run_times": {"this_calculation": ["VASP, HLE17 ground state and band-edge search (5 atoms, 121 k-points): 2.7 min on 16 vCPUs (Intel Xeon)."]}}